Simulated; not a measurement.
{"formula": "Mg3HgO4", "space_group": "Cmmm", "property": "point defect", "of": {"defect": "Hg on Mg's site", "site": ["Mg", "4f", 0.25, 0.25, 0.5]}, "method": {"name": "DD-RSH-CAM supercell at one k-point, with the atoms held where r²SCAN left them after a search in PBEsol, and corrected for its size", "program": "VASP 6.6.1, with our DFT code for the band gap and the permittivities, and pydefect 0.10.1 for the correction", "known_error": "This sort of defect wasn't checked systematically, but donors' levels deeper than 0.1 eV were 0.4 eV from measured ones on average, and anion vacancies' 0.2 eV."}, "notes": ["An electron that might trap itself beside it wasn't sought. Only the nearest neighbours are listed, so longer bonds may be left out.", "In our tests on nine oxides of Zn, Cd or main-group metals, DD-RSH-CAM's gap was always wider than the measured one, by 0.7 eV on average. So this gap may be too wide, and levels may lie nearer one edge or both than is given.", "The remaining notes are on the crystal's structure and ground state.", "The gap in r²SCAN is typically 20 to 30% too narrow, by our tests."], "caution": "Some of these results are doubtful; see the notes after them.", "values": {"host_band_gap_eV": 3.3, "stable_charges": null, "transition_levels": [{"charges": "+1/0", "above_valence_band_eV": null, "below_conduction_band_eV": null}]}, "structure": {"cell": {"a": 6.297, "b": 8.805, "c": 3.1}, "sites": [["Mg", "2a", 0, 0, 0], ["Mg", "4f", 0.25, 0.25, 0.5], ["Hg", "2b", 0.5, 0, 0], ["O", "4h", 0.2184, 0, 0.5], ["O", "4i", 0, 0.2371, 0]], "relaxed_in": "r²SCAN", "starting_structure": "a guess, made by putting other elements into a known structure and scaling its cell"}, "ground_state": {"method": "r²SCAN", "program": "our DFT code", "energy_above_hull_meV_per_atom": 171, "magnetic_order": "none"}, "notes_on_the_results": {"notes": ["Charges from +2 to −2 were calculated, in a supercell of 96 atoms whose images lie 10.8 Å apart. There, at one mean-value k-point, away from Γ, VASP relaxed 17 defect structures with PBEsol, and then, with r²SCAN, the best at each charge that the defect held. A relaxation stops, often at its first step in the second functional, once it is predicted to gain under 4 meV more in the first or 8 meV in the second, and that gain is counted. One that runs out of steps may have up to 50 meV left. The size correction (after Kumagai and Oba) uses a static permittivity of 18 to 22 by axis. Of two sites it is on the one that is lowest at a charge of 0, by 1.28 eV in PBEsol. Its other charges were started only there, and on another site its levels may differ.", "VASP then ran DD-RSH-CAM on five of the defect's structures and on the perfect cell, with the atoms held. Those are the states that were stable in r²SCAN or might become so, and the hybrid hasn't tested any other charge. The valence-band top is the perfect cell's highest level, moved by r²SCAN's step from its k-point to the true top, and the gap of 3.3 eV is DD-RSH-CAM's by our DFT code. These values leave out spin–orbit coupling, which narrows the ground state's gap by 0.05 eV. DD-RSH-CAM's share of exact exchange falls from 100% at short range to 24% at long range, which is the inverse of the crystal's electronic permittivity, and is half way between at 0.3 Å.", "The study in r²SCAN has these doubts. A hole traps itself beside it by 0.23 eV, and in the perfect crystal by 0.34 eV, so the defect hardly binds it, and the energy and levels at a charge of +1 aren't counted. The hybrid ran only on its structures, so a level beside a charge of +1 isn't settled here either.", "As the Fermi level rises through the gap, the defect's charge seems to go from +1 to 0. (+1/0) isn't settled, and came out 0.53 eV above the valence-band top and 2.78 eV below the conduction-band bottom. No negative state was found to be stable in the gap (though the crossing (0/−2) lies only 0.01 eV inside the conduction band).", "Counting from the valence-band top, the study from r²SCAN's energies, in HSE06's gap of 2.1 eV, has (+1/0) at 0.23 eV. That puts (+1/0) 1.92 eV below HSE06's conduction-band bottom. That study's energy at a charge of +1 isn't plain r²SCAN's, whose self-interaction tends to spread a carrier. The trapped hole's energy is taken from its orbital, as calculated in the same structure without that carrier. Not all of that study's levels are settled.", "At a charge of 0, it has 6 O at 2.40 Å, where Mg had 6 O at 2.21 Å. At a charge of +1, with one unpaired electron and 83% of the atoms' spin on four O and one Hg, it has 6 O at 2.37 to 2.47 Å, where Mg had 6 O at 2.21 Å."]}, "run_times": {"this_property": ["Our DFT code, r²SCAN DFPT permittivity and Born charges with their ground state (8 atoms, 180 k-points, further k-points of its own for the field's response): 16 s on 16 vCPUs (AMD EPYC).", "Our DFT code, RPA@r²SCAN dielectric matrix at one q-point with its ground state (8 atoms, 9 k-points, 771 empty bands, 150 eV screening cutoff): 11 s on 4 vCPUs (AMD EPYC).", "Our DFT code, DD-RSH-CAM single point (8 atoms, 225 k-points): 27 s on 16 vCPUs (AMD EPYC).", "Our DFT code, DD-RSH-CAM's screened stand-in single point with band energies (8 atoms, 225 k-points, bands at 4 k-points): 66 s on 16 vCPUs (AMD EPYC).", "Our DFT code, r²SCAN single point (8 atoms, 120 k-points): 4 s on 4 vCPUs (AMD EPYC).", "Our DFT code, HSE06 single point with band energies (8 atoms, 225 k-points, bands at 4 k-points): 50 s on 16 vCPUs (AMD EPYC).", "Our DFT code, r²SCAN single point with band energies (8 atoms, 250 k-points, bands at 4 k-points): 4 s on 4 vCPUs (AMD EPYC).", "Our DFT code, r²SCAN DFPT Γ-point phonons, permittivity and Born charges with their ground state (8 atoms, 180 k-points, further k-points of its own for the field's response): 21 s on 16 vCPUs (AMD EPYC).", "pydefect, finite-size charge corrections, 22 runs: 2 to 3 s each on 4 vCPUs, summing to 51 s.", "Its runs, timed or not, include those on the perfect crystal, and the semilocal search for the defect's structures."]}}